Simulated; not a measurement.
{"formula": "NbCr2", "space_group": "Fd-3m", "property": "relaxed structure and ground state", "method": {"name": "BEEF-vdW", "program": "VASP 6.6.1", "in_general": "The crystal is relaxed with density functional theory in VASP, a plane-wave PAW code, using BEEF-vdW, a nonlocal van der Waals functional that was trained on molecules, solids and surfaces, with spin. DFT starts from a learned potential's guess (PET-MAD or PET-OMat) where that lies near the starting structure, and from the starting structure too where the guess goes far. A few collinear magnetic orders are tried wherever a moment survives, and the relaxation keeps the starting symmetry unless such an order lowers it. All this is at 0 K, for perfectly ordered crystals, without zero-point energy, spin–orbit coupling or a Hubbard U. VASP gives the energies, forces and stresses, and our own optimiser moves the atoms and the cell, with the stress corrected for the finite cutoff."}, "values": {"volume_Å3_per_atom": 14.03, "density_g_per_cm3": 7.77, "formation_energy_eV_per_atom": -0.014, "band_gap_eV": 0.0, "magnetic_order": "none"}, "structure": {"origin_choice": 2, "cell": {"a": 6.957}, "sites": [["Nb", "8a", 0.125, 0.125, 0.125], ["Cr", "16d", 0.5, 0.5, 0.5]], "relaxed_in": "BEEF-vdW", "starting_structure": "a measured one from the Crystallography Open Database", "before_relaxation": {"space_group": "Fd-3m", "origin_choice": 2, "cell": {"a": 6.974}, "sites": [["Nb", "8a", 0.125, 0.125, 0.125], ["Cr", "16d", 0.5, 0.5, 0.5]]}}, "measured": ["Measured at an unlisted temperature: a = 6.974 Å (Izvestiya Akademii Nauk SSSR, Neorganicheskie Materialy 1, 2205, 1965; COD 1524739). The relaxed volume is 0.7% smaller."], "notes_on_the_results": {"notes": ["Relaxed NbCr₂: space group Fd-3m, 6 atoms in the primitive cell, 14.03 Å³ per atom, 7.77 g/cm³", "Neighbours: Nb has 12 Cr at 2.88 Å and 4 Nb at 3.01 Å. Cr has 6 Cr at 2.46 Å and 6 Nb at 2.88 Å [icosahedron].", "Formation energy: −0.014 eV per atom, from bcc Nb (space group Im-3m) and antiferromagnetic bcc Cr (space group Im-3m).", "Magnetism: no moments. No lower state came from starting with parallel or opposed spins. The first, coarse run had moments, which died in the relaxation.", "Band gap (BEEF-vdW): none, so it is a metal. The density of states at the Fermi level, averaged over about 0.1 eV, is 1.20 per eV per atom."]}, "run_times": {"this_calculation": ["VASP, BEEF-vdW single point, 15 runs: from 27 s (6 atoms, 7×7×7 k-mesh, light settings) to 11 min (12 atoms, 256 k-points, spin-polarised, light settings) on 16 vCPUs, summing to 55 min.", "The learned potential PET-OMat, finite-difference Hessian to precondition DFT's relaxation, 2 runs (6 atoms): 9 to 10 s each on 4 vCPUs (AMD EPYC).", "VASP, BEEF-vdW relaxation, 2 runs (6 atoms, 6×6×6 k-mesh, spin-polarised, 3 steps): 1.7 to 3.0 min each on 16 vCPUs (Intel Xeon).", "VASP, BEEF-vdW single point with band energies (6 atoms, 8×8×8 k-mesh, bands at 68 k-points): 59 s on 16 vCPUs (Intel Xeon).", "Together these used 16 vCPU-hours."]}}